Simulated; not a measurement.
{"material": "amorphous Hf₆₀Zr₄₀ oxide", "family": "amorphous high-κ oxides", "design": {"base": "Hf", "second": "Zr", "second_percent": 40, "third": null, "third_percent": 0, "fourth": null, "fourth_percent": 0, "nitrogen": 0}, "nominal_atomic_percent": {"Hf": 20.0, "O": 66.67, "Zr": 13.33}, "method": "One cell of this glass, which learned potentials quenched from the melt and DFT then relaxed. One cell's values scatter about the glass's. Springs kept the hot anions from pairing. So fast a quench leaves more disorder than a real glass has, and the composition may really crystallise or unmix. VASP then calculated the cells in r²SCAN+rVV10 at one k-point, without spin. A cell counts as relaxed if no force is over 0.15 eV/Å. A learned potential proposes how the ions follow a strain or a field, and directions in which it slides are pinned. That can leave one cell's modulus a fifth too high. The moduli are Voigt's averages, an upper bound. Neighbours are counted within 1.32 times the cation's usual distance to its three nearest anions, and their means are over the cations. The mean bond length averages each kind of bond's median. The formation energy is from the elements' crystals and molecules, whose runs had their own cutoff and k-meshes, with no correction. The electrons' responses are plain r²SCAN's. The spectrum is of independent electrons on a finer mesh, with the empty bands raised by HSE06's shift. Tauc's line is fitted where α is 30,000 to 200,000 per cm, and no gap is given where it ends well below the cells' lowest transitions. The index is at 633 nm, from ε∞ in a finite field, with that spectrum's dispersion.", "check_against_measurements": {"summary": "Against measurements on dense films and bulk glasses of oxides and oxynitrides, this method's mean error, and its root-mean-square error in a change, were: density 1% low and 5% (45 cases); Young's modulus 18% low and 21% (29 cases); index 1% high and 3% (34 cases); dielectric constant κ 3% low and 37% (76 cases); Tauc gap 13% low and 23% (31 cases, and 1 with no value). Over amorphous materials of all sorts, they were 1% high and 2% for 50 bond lengths, and 1% high and 13% for 53 coordination numbers. No formation energy or thermal conductivity was compared.", "properties": {"density": {"bar": "met", "least_change_taken_as_resolved": "12%"}, "Young's modulus": {"bar": "missed, with an error in a change of 21% (23% among films), against a bar of 11% and 64% for predicting no change", "least_change_taken_as_resolved": "26%"}, "refractive index": {"bar": "missed, with an error in a change of 4.1% among films, against a bar of 3.5% and 19% for predicting no change", "least_change_taken_as_resolved": "7%"}, "dielectric constant κ": {"bar": "missed, with an error in a change of 37% (45% among films), against a bar of 15% and 90% for predicting no change", "least_change_taken_as_resolved": "57%"}, "Tauc gap": {"bar": "missed, with an error in a change of 23%, against a bar of 9% and 39% for predicting no change", "least_change_taken_as_resolved": "26%"}, "mean bond length": {"bar": "missed, with an error in a change of 2.7% among films, against a bar of 2% and 22% for predicting no change", "least_change_taken_as_resolved": "4%"}, "mean coordination number": {"bar": "missed, with an error in a change of 13% (15% among films), against a bar of 10% and 69% for predicting no change", "least_change_taken_as_resolved": "17%"}}}, "known_limit": "In the comparison with measurements, five of nine films with much La or Zr had a calculated κ of 1.6 to 1.8 times the measured one, though two of LaLuO₃ had a third too little. So a rise in κ that comes from adding either may not be real.", "atoms_in_the_cell": {"Hf": 20, "O": 68, "Zr": 14}, "density_g_per_cm3": 8.133, "youngs_modulus_gpa": 169.945, "mean_coordination": 6.706, "mean_bond_length_angstrom": 2.126, "formation_energy_ev_per_atom": -3.715, "static_dielectric_constant": 22.736, "refractive_index": 2.173, "tauc_gap_ev": 5.136, "bulk_modulus_gpa": 145.634, "shear_modulus_gpa": 65.087, "electronic_dielectric_constant": 4.572, "hse06_gap_between_levels_at_gamma_ev": 4.869, "failures": [], "structure_from_the_learned_potential": {"cubic_cell_side_angstrom": 10.697, "positions_angstrom": {"Hf": [[5.607, 5.69, 5.784], [7.522, 7.642, 8.541], [4.59, 2.512, 5.534], [4.676, 6.784, 10.552], [3.082, 5.302, 7.904], [0.918, 10.584, 1.074], [8.878, 7.207, 5.095], [5.789, 1.056, 8.254], [1.542, 4.763, 0.631], [6.36, 1.987, 2.701], [2.236, 8.843, 9.284], [3.368, 10.152, 4.089], [0.432, 3.439, 7.115], [3.141, 6.527, 2.846], [6.089, 5.138, 2.678], [7.984, 3.601, 8.249], [4.571, 8.685, 7.013], [4.869, 3.409, 10.492], [9.383, 2.466, 1.41], [7.771, 10.197, 0.331]], "O": [[4.339, 4.239, 6.548], [6.354, 7.779, 10.133], [9.42, 10.454, 6.678], [9.223, 5.154, 4.92], [0.685, 1.707, 1.953], [6.077, 4.99, 0.514], [3.351, 5.656, 1.017], [4.201, 1.601, 9.494], [4.48, 5.557, 4.01], [5.183, 7.022, 2.054], [4.33, 5.01, 9.405], [3.905, 9.905, 8.528], [7.779, 8.919, 4.424], [5.072, 9.307, 5.077], [7.763, 1.198, 1.483], [7.931, 1.416, 8.577], [9.807, 6.907, 3.312], [7.146, 4.52, 6.565], [1.202, 5.564, 6.965], [9.782, 0.521, 0.185], [6.037, 9.721, 1.674], [1.167, 10.354, 8.103], [9.134, 2.773, 6.639], [8.456, 8.758, 1.513], [10.199, 4.457, 1.315], [9.596, 6.731, 10.374], [2.673, 9.186, 6.032], [6.352, 1.744, 6.347], [1.094, 7.878, 7.86], [1.699, 6.096, 4.266], [3.634, 7.326, 8.727], [9.806, 2.94, 3.508], [1.792, 3.898, 2.639], [6.117, 3.587, 4.367], [6.119, 3.044, 8.958], [0.723, 8.757, 10.629], [6.307, 9.919, 7.237], [4.819, 3.548, 2.166], [3.751, 6.728, 6.334], [3.891, 1.277, 6.926], [0.287, 9.361, 2.411], [7.678, 6.344, 1.92], [7.632, 5.618, 9.05], [1.403, 0.033, 4.341], [3.594, 8.531, 0.27], [5.181, 0.87, 4.066], [7.629, 3.642, 2.336], [3.028, 2.152, 4.201], [0.02, 8.24, 5.365], [8.542, 3.333, 10.408], [2.312, 3.377, 7.979], [6.135, 7.262, 7.093], [4.985, 1.525, 1.167], [3.047, 8.39, 3.394], [6.141, 10.618, 9.929], [0.92, 1.555, 6.232], [2.331, 0.142, 10.293], [0.795, 3.833, 5.146], [7.733, 1.365, 4.182], [2.979, 0.208, 2.103], [1.529, 5.631, 9.537], [6.891, 6.468, 4.334], [2.77, 3.146, 0.248], [8.556, 9.356, 9.271], [9.889, 4.529, 8.319], [1.144, 6.392, 1.835], [9.046, 7.162, 7.193], [0.314, 1.977, 8.745]], "Zr": [[0.597, 10.113, 6.124], [0.076, 5.033, 3.47], [3.122, 2.336, 2.097], [8.206, 5.253, 0.291], [0.926, 2.089, 4.213], [4.396, 10.442, 0.252], [10.546, 6.42, 8.552], [6.866, 8.134, 2.642], [1.749, 7.261, 5.84], [10.328, 7.779, 1.494], [8.151, 3.333, 5.005], [6.767, 10.57, 5.291], [2.397, 1.343, 8.453], [9.629, 0.443, 8.571]]}}, "structure_relaxed_by_dft": {"cubic_cell_side_angstrom": 10.661, "positions_angstrom": {"Hf": [[5.601, 5.687, 5.765], [7.529, 7.626, 8.536], [4.565, 2.504, 5.495], [4.679, 6.753, 10.503], [3.078, 5.327, 7.842], [0.935, 10.522, 1.108], [8.871, 7.16, 5.063], [5.769, 1.085, 8.224], [1.525, 4.753, 0.575], [6.303, 1.96, 2.675], [2.229, 8.824, 9.26], [3.341, 10.072, 4.118], [0.437, 3.467, 7.098], [3.115, 6.416, 2.814], [6.081, 5.103, 2.666], [7.953, 3.608, 8.222], [4.574, 8.666, 7.022], [4.813, 3.421, 10.461], [9.349, 2.449, 1.38], [7.734, 10.165, 0.33]], "O": [[4.329, 4.229, 6.506], [6.358, 7.796, 10.134], [9.395, 10.421, 6.686], [9.186, 5.1, 4.902], [0.769, 1.709, 1.972], [6.042, 5.004, 0.501], [3.357, 5.605, 0.954], [4.19, 1.628, 9.46], [4.462, 5.493, 4.001], [5.131, 6.995, 2.058], [4.336, 5.008, 9.329], [3.896, 9.889, 8.542], [7.773, 8.86, 4.428], [5.085, 9.234, 5.037], [7.702, 1.223, 1.426], [7.902, 1.428, 8.548], [9.781, 6.839, 3.284], [7.112, 4.486, 6.522], [1.212, 5.595, 6.895], [9.771, 0.546, 0.226], [5.993, 9.705, 1.683], [1.118, 10.36, 8.18], [9.125, 2.752, 6.634], [8.414, 8.749, 1.537], [10.177, 4.434, 1.301], [9.505, 6.744, 10.268], [2.725, 9.226, 6.066], [6.352, 1.765, 6.304], [1.127, 7.942, 7.727], [1.684, 5.971, 4.235], [3.656, 7.337, 8.671], [9.767, 2.874, 3.479], [1.855, 3.972, 2.566], [6.096, 3.534, 4.305], [6.111, 3.047, 8.961], [0.709, 8.73, 10.59], [6.281, 9.904, 7.222], [4.778, 3.54, 2.121], [3.772, 6.726, 6.295], [3.892, 1.3, 6.917], [0.261, 9.296, 2.422], [7.648, 6.341, 1.897], [7.552, 5.592, 9.004], [1.365, 10.63, 4.387], [3.565, 8.469, 0.288], [5.138, 0.858, 4.066], [7.601, 3.627, 2.279], [2.974, 2.132, 4.178], [0.037, 8.187, 5.318], [8.55, 3.334, 10.344], [2.307, 3.416, 7.964], [6.142, 7.241, 7.089], [4.896, 1.502, 1.185], [2.917, 8.211, 3.646], [6.118, 10.604, 9.889], [0.969, 1.527, 6.302], [2.34, 0.149, 10.298], [0.787, 3.772, 5.123], [7.699, 1.324, 4.133], [2.949, 0.107, 2.149], [1.557, 5.72, 9.48], [6.871, 6.429, 4.304], [2.721, 3.122, 0.204], [8.552, 9.36, 9.256], [9.852, 4.582, 8.255], [1.158, 6.39, 1.78], [9.02, 7.169, 7.16], [0.313, 2.057, 8.784]], "Zr": [[0.603, 10.012, 6.202], [0.07, 4.964, 3.437], [3.048, 2.304, 2.081], [8.155, 5.238, 0.271], [0.883, 1.997, 4.268], [4.387, 10.38, 0.248], [10.552, 6.465, 8.461], [6.822, 8.106, 2.647], [1.826, 7.278, 5.673], [10.264, 7.732, 1.472], [8.114, 3.274, 5.001], [6.758, 10.516, 5.27], [2.377, 1.388, 8.456], [9.615, 0.488, 8.578]]}}, "run_times": ["melt and quench on the learned potential PET-MAD-S 1.6 (with VASP's single points, to correct its pressure), 6 runs (99 to 102 atoms): 3,705 to 4,914 s each on 4 vCPUs (Intel Xeon).", "r²SCAN+rVV10 relaxation in VASP, 6 runs (99 to 102 atoms): 340 to 834 s each on 16 vCPUs (AMD EPYC).", "r²SCAN response to a field in VASP, 4 runs (99 to 102 atoms): 1,452 to 2,367 s each on 16 vCPUs (AMD EPYC).", "r²SCAN+rVV10 force constants in VASP, 4 runs (99 to 102 atoms): 559 to 889 s each on 16 vCPUs (AMD EPYC, Intel Xeon).", "r²SCAN+rVV10 elastic constants in VASP, 6 runs (99 to 102 atoms): 806 to 1,573 s each on 16 vCPUs (AMD EPYC, Intel Xeon).", "HSE06 levels in VASP, 4 runs (99 to 102 atoms): 200 to 443 s each on 16 vCPUs (AMD EPYC, Intel Xeon).", "r²SCAN optical spectrum in VASP, 4 runs (99 to 102 atoms): 737 to 1,005 s each on 16 vCPUs (AMD EPYC, Intel Xeon)."]}